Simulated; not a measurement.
{"fragment": "CH2N", "formula": "CH2N", "face": "C49-TiSi₂(021)", "about": "Part of a network of reactions for the thermal atomic layer deposition of TiSi2 on itself. The slab was cut from the crystal at rev-vdW-DF2's lattice (a = 3.537, b = 13.585, c = 3.572 Å), and is 8.6 Å thick, with its lowest 56% of atoms held and Si outermost. In rev-vdW-DF2 it had the lowest surface energy, by only 0.1%, of 34 endings of 9 low-index faces that aren't polar, each in its smallest cell, at chemical potentials midway between those of the film's equilibria with its two neighbouring solids. In rev-vdW-DF2's tests of this slab with Cl, CO and an adatom, a finer k-mesh than the energies' moved an energy of adsorption by up to 0.010 eV (0.7%), a wider cell (where the site was the same) by 0.01 eV (0.8%), and more held layers by 0.04 eV (3.3%), where the percentages are of those energies' mean size. By rev-vdW-DF2's static energies this ending would take up more Si even at the film's Si-poor limit, so a lone fragment here binds to a face that would probably be partly covered. The solid TiSi2 of a cycle's reactions is the usual form, against which this one's static energy is -0.015 eV an atom in rev-vdW-DF2. The film is taken to be this form of the crystal, though it may grow in another, or be amorphous.", "method": "Plane-wave PAW DFT. rev-vdW-DF2 made the structures and vibrations, from starts that learned potentials proposed, and r²SCAN+rVV10, optB88-vdW and RPBE are single points on those structures. optB88-vdW is close kin to rev-vdW-DF2, so their agreement shows little, and RPBE has no dispersion, so it binds large fragments too weakly. A star marks what is adsorbed. Each fragment is alone in its cell on a clean face, where a film that grows is crowded and rough. Energies are electronic, with no zero-point energy unless they say so. The slab is Ti30Si60, with its lowest 50 atoms held, in a cell of 1.36 nm² by 25 Å, with a dipole correction. Its k-mesh is 2×2 shifted for structures and 3×3 for energies, which are extrapolated from a Gaussian smearing of 0.2 eV. Each energy had a search for lower electronic states. rev-vdW-DF2's also tested for a magnet, and the other methods have spin only where it found one. Free molecules and solids were relaxed in rev-vdW-DF2 too, in cells and meshes of their own, and each method has one cutoff for them and the slab. Atoms count as bonded within 1.22 times the sum of their covalent radii plus 0.1 Å, and hollows of different stacking aren't told apart. Wavenumbers are with the slab held still, so by the reduced mass the stretch of a bond to one of its atoms is too low, by up to about half where that atom is much the lighter.", "search": "The learned potential PET-MAD relaxed 40 starts, which were made by docking it at random sites. It then tried 16 changes to the lowest. Another learned potential relaxed 96 more starts. DFT relaxed 4 of the proposed structures.", "known_errors": ["Against 9 binding energies of H, O and small molecules on Ru, Rh and Ir, derived from measurements, the mean absolute error was 0.33 eV (29% of the mean size) in rev-vdW-DF2, 0.49 (43%) in r²SCAN+rVV10, 0.33 (29%) in optB88-vdW and 0.29 (25%) in RPBE. In rev-vdW-DF2, all of them were too strong. RPBE's error is mostly that of NH₃ and two alkanes, which it binds too weakly or not at all. In rev-vdW-DF2, 7 differences between them of over 0.2 eV (0.61 on average) were 25% off, and 100% had the right sign. So rev-vdW-DF2 missed our pass mark (0.2 eV and 25%, with differences under 50% off and 85% right in sign). Trends between faces are barely tested. No measured case had a halogen, a precursor or a large ligand, or was on Mo or a compound.", "A random 75 early fragments were searched again, about three times as hard and from another seed. In rev-vdW-DF2 that found a state over 0.1 eV lower (3% of a mean formation energy) in 6 of them, by at most 0.8 eV. The larger ones among them had had about 50 to 65 starts on PET-MAD, where later ones have 112."], "first_starts_that_became_something_else_on_PET-MAD": {"HCN* + H*": 1}, "formation_energy_eV": {"reaction": "CH4(g) + NH3(g) → CH2N* + 2.5 H2(g)", "rev-vdW-DF2": 0.62, "r²SCAN+rVV10": 0.86, "optB88-vdW": 0.59, "RPBE": 1.52, "range": "0.93 eV, 104% of their mean size (0.27 eV without RPBE)", "signs": "agree"}, "in_rev-vdW-DF2": {"bonded": "C to 1 Si and 1 Ti; N to 1 Si and 2 Ti", "bonds_to_the_slab_Å": {"C1–Si(s)": [2.36], "C1–Ti(s)": [2.37], "N4–Si(s)": [1.79], "N4–Ti(s)": [2.16, 2.16]}, "own_bonds_Å": {"C1–H2": 1.1, "C1–H3": 1.1, "C1–N4": 1.41}, "bader_charge_e": -1.41, "bader_charges_e": {"C1": 0.08, "H2": 0.06, "H3": 0.05, "N4": -1.6}, "work_function_eV": {"clean": 4.95, "with_it": 4.69}, "d_band_centre_of_the_bonded_atoms_when_clean_eV": 1.01, "largest_move_of_a_slab_atom_Å": 0.27, "wavenumbers_cm-1": "231 244 350 414 484 658 936 1116 1167 1390 2934 3010", "poses_and_their_eV_above_it_on_the_structures_mesh": [["C to 1 Si and 1 Ti; N to 1 Si and 2 Ti", 0.0], ["N to 1 Si and 1 Ti", 0.24], ["C to 1 Si; N to 1 Si and 2 Ti", 0.39], ["C to 1 Si; N to 1 Si and 2 Ti", 0.43]], "structure_Å": "C1 0.00 0.00 1.00; H2 -0.12 -1.00 1.43; H3 -0.33 0.79 1.68; N4 1.23 0.19 0.35; Ti(s) -0.08 1.14 -1.08; Si(s) -1.76 -0.73 -0.39; Ti(s) 2.40 -1.04 -0.99; Si(s) 2.36 1.56 0.15"}, "run_times": ["a search for a fragment's poses with the learned potential PET-MAD (94 atoms): 222 s on 16 vCPUs (AMD EPYC).", "relaxations with a learned potential, and not DFT (94 atoms): 8 s on one shared H100.", "rev-vdW-DF2 relaxation of a slab, 5 runs (90 to 94 atoms): 52 to 335 s each on 16 vCPUs (AMD EPYC, Intel Xeon).", "rev-vdW-DF2 single point on a slab, with a search for lower electronic states, 3 runs (90 to 94 atoms): 31 to 283 s each on 16 vCPUs (AMD EPYC, Intel Xeon).", "r²SCAN+rVV10 single point on a slab, with a search for lower electronic states, 2 runs (90 to 94 atoms): 119 to 331 s each on 16 vCPUs (AMD EPYC, Intel Xeon).", "optB88-vdW single point on a slab, with a search for lower electronic states, 2 runs (90 to 94 atoms): 33 to 44 s each on 16 vCPUs (AMD EPYC).", "RPBE single point on a slab, with a search for lower electronic states, 2 runs (90 to 94 atoms): 40 to 44 s each on 16 vCPUs (AMD EPYC).", "rev-vdW-DF2 force constants of an adsorbate by finite differences in the DFT code (94 atoms): 381 s on 16 vCPUs (AMD EPYC)."]}